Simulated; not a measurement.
{"formula": "LaCu4Al2", "space_group": "I4/mmm", "property": "relaxed structure and formation energy", "method": {"name": "r²SCAN", "program": "dft", "known_error": "On alloys and other crystals with few anions or none in our tests, it missed measured formation enthalpies by 0.05 eV per atom and volumes by 1.5% on average. Its competing phases and elements may have used any of our builds. Put on one zero, their energies agreed within 0.13 meV per atom in nine of ten, but about one magnetic run in fifty ended in another state."}, "notes": ["A learned potential took the relaxation's first steps, and DFT finished it. No distortion of lower symmetry was looked for, except any that an order of spins or orbitals brings, so the crystal may be unstable against one.", "The hull is built from a list of measured and predicted phases of these elements, in the same method. Most of those were relaxed by a learned potential and then loosely by DFT, which in a few left the potential's cell as it was.", "In our tests the cohesive energies of 22 transition metals missed by 0.4 eV per atom on average, and a compound carries its elements' errors in proportion.", "The states at the Fermi level are averaged over about 0.1 eV.", "The formation energy is relative to double hcp La, fcc Cu and fcc Al.", "Our list of phases has no other structure of this formula, so none was compared."], "values": {"formation_energy_eV_per_atom": -0.318, "energy_above_hull_meV_per_atom": 37, "cohesive_energy_eV_per_atom": 4.13, "band_gap_eV": 0.0, "states_at_fermi_level_per_eV_per_atom": 0.4, "unenhanced_sommerfeld_coefficient_mJ_per_K2_per_mol_of_atoms": 0.94, "density_g_per_cm3": 6.76, "volume_Å3_per_atom": 15.68, "magnetic_order": "none", "dimensions_of_bonding": 3, "is_polar": false, "nearest_neighbours_Å": {"Cu–Cu": 2.45, "Al–Al": 2.62, "La–Cu": 2.84}, "neighbours": {"La": "12 Cu (4 at 2.84 and 8 at 3.14 Å)", "Cu": "4 Cu (2 at 2.45 and 2 at 2.85 Å), 4 Al at 2.69 Å and 3 La (1 at 2.84 and 2 at 3.14 Å)", "Al": "2 Al at 2.62 Å and 8 Cu at 2.69 Å"}, "shortest_distances_of_other_pairs_Å": {"La–Al": 3.49}, "lowest_mixture_of_other_formulas": [{"formula": "La2Cu7Al3", "space_group": "P2/m", "share_of_atoms": 0.429, "formation_energy_eV_per_atom": -0.338, "structure_is_from": "the Materials Project"}, {"formula": "LaCu3Al2", "space_group": "Cmmm", "share_of_atoms": 0.321, "formation_energy_eV_per_atom": -0.401, "structure_is_from": "the Materials Project"}, {"formula": "LaCu9Al4", "space_group": "I4/mcm", "share_of_atoms": 0.25, "formation_energy_eV_per_atom": -0.324, "structure_is_by_analogy": true}], "energy_above_that_mixture_meV_per_atom": 37}, "structure": {"cell": {"a": 6.467, "c": 5.249}, "sites": [["La", "2a", 0, 0, 0], ["Cu", "8h", 0.3108, 0.3108, 0], ["Al", "4d", 0, 0.5, 0.25]], "relaxed_in": "r²SCAN", "before_relaxation": {"source": "a calculated one from the Alexandria database", "space_group": "I4/mmm", "cell": {"a": 6.522, "c": 5.272}, "sites": [["La", "2a", 0, 0, 0], ["Cu", "8h", 0.3101, 0.3101, 0], ["Al", "4d", 0, 0.5, 0.25]]}}, "notes_on_the_results": {"notes": ["The relaxed crystal is itself among the listed phases, one from Alexandria.", "No lower state came from starting with parallel spins."]}, "run_times": {"relaxation_and_ground_state": ["The learned potential PET-MAD, first guess at the structure, which DFT may not use (7 atoms): 16 s on 4 vCPUs (AMD EPYC).", "r²SCAN single point, 5 runs (7 atoms): from 6 s (96 k-points, spin-polarised) to 20 s (768 k-points) on 4 vCPUs, summing to 51 s.", "r²SCAN relaxation (7 atoms, 7×7×7 k-mesh, 5 steps): 4 s on 16 vCPUs (AMD EPYC).", "r²SCAN single point with band energies (7 atoms, 8×8×8 k-mesh, bands at 216 k-points): 9 s on 16 vCPUs (AMD EPYC).", "Together these used 7.9 vCPU-minutes."]}}